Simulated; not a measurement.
{"formula": "BaRu2Ge2", "space_group": "Fddd", "property": "Bader charges", "method": {"name": "r²SCAN, with Bader's analysis of the density", "program": "our DFT code", "known_error": "In our tests on over 100 crystals, our DFT code's and VASP's mean charges of an element differed by 0.01 e in the median, and by about 0.3 e at most, in perchlorates, where our DFT code's match a calculation with all the electrons."}, "notes": ["A Bader charge is not an oxidation state: in a salt it's usually smaller, and in an alloy it also counts how the atoms share the space.", "Our own script averages the atoms' charges, and gives any maximum of the density on a bond between two like atoms of a non-metal or metalloid to those atoms.", "Electrons between the atoms, as in an electride, count as an atom's unless the density has a maximum there."], "values": {"mean_charges_e": {"Ba": 1.33, "Ru": -0.57, "Ge": -0.1}, "mean_basin_volumes_Å3": {"Ba": 26.0, "Ru": 21.3, "Ge": 19.6}}, "structure": {"origin_choice": 2, "cell": {"a": 6.479, "b": 10.573, "c": 12.608}, "sites": [["Ba", "8a", 0.125, 0.125, 0.125], ["Ru", "16g", 0.125, 0.125, 0.5011], ["Ge", "16f", 0.125, 0.4487, 0.125]], "relaxed_in": "r²SCAN", "starting_structure": "a calculated one from the Materials Project"}, "ground_state": {"method": "r²SCAN", "program": "our DFT code", "energy_above_hull_meV_per_atom": 0, "magnetic_order": "none"}, "run_times": {"this_property": ["Our DFT code, r²SCAN single point with Bader charges (10 atoms, 384 k-points): 18 s on 4 vCPUs (AMD EPYC)."]}}